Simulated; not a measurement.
{"material": "amorphous SiO₂/largely crystalline HfO₂ with an oxide layer of 75% Dy and 25% Nb", "family": "dipole layers between amorphous silica and largely crystalline hafnia", "design": {"dopant": "Dy", "codopant": "Nb", "share": 25}, "added_cations_1e14_per_cm2": {"Dy": 5.44, "Nb": 1.81}, "method": "Learned potentials made this structure. NEP89 quenched the two films, and PET-MAD relaxed them, and then, with every mass set to 25 u, melted the middle of the stack at 5000 K, held it at 3200 K for 4.5 ps, cooled it to 1400 K in 9 ps and then to 100 K, and relaxed it. r²SCAN in our DFT code at 500 eV (PAW, Γ point, dipole correction) then relaxed it for up to 12 steps, towards 0.12 eV/Å. Atoms tagged 0 stayed where the potentials put them, and those tagged 2 moved as one body. The undoped stacks' and crystalline oxides' values were calculated beforehand in our DFT code, with the same PAW files. A threshold shift is the vacuum step of a blank, which is the same stack with a layer of HfO₂, less this stack's. The learned potential is poor for open 4f shells, so it melted Y in place of Dy, and only the DFT relaxation tells the two apart. There Dy is trivalent, with its 4f electrons held in the core, so their levels are left out of the gap.", "check_against_measurements": "This method missed its check: for six elements, differences between mean shifts were 0.32 V off, where 0.25 was allowed and predicting no change gives 0.44. That supports a large change's direction, and not its size. The other quantities are unchecked. Measured with Dy alone, in other stacks: about −0.25 V from a 1 nm cap, of which an unknown share reached the interface (Van Elshocht et al., Journal of Vacuum Science and Technology B 27, 209, 2009). No measured shift was compared for Nb.", "limits": "There is no silicon channel, gate metal or fixed charge, and the layer was put at the interface by hand. The potentials have no explicit long-range electrostatics. PET-MAD's energies favour large dipoles more than r²SCAN's do, so it probably exaggerates differences between layers. The slab's free faces can set its gap. The melt's height is fixed by an assumed volume for each oxide, which the added thickness mostly repeats.", "note": "This is one small glass. Its step scatters from glass to glass by 0.6 to 1.2 V, depending on the layer, so only the mean of many is a prediction. A state's shares are as our DFT code divides it among the atoms, and another division would give other shares.", "caution": "Some of these results are doubtful; see the notes after them.", "zero_of_the_shifts": "The blank only adds HfO₂ to HfO₂, which should shift nothing, yet its vacuum step lies 0.26 ± 0.05 V from that of the stack with no layer, for an unknown cause. So the zero of these shifts is unsure by about that much, and those from the blank were mostly more negative than the measured ones.", "threshold_shift_of_all_cells_V": {"mean": -0.32, "standard_error": 0.066, "cells": 128, "mean_from_the_stack_with_no_layer": -0.056}, "r2SCAN": {"vacuum_step_hafnia_less_silica_eV": -1.216, "slab_gap_eV": 3.743, "highest_filled_state_shares": {"Si": 0.02, "O": 0.95, "Hf": 0.0, "Dy": 0.03, "Nb": 0.0}, "lowest_empty_state_shares": {"Si": 0.01, "O": 0.32, "Hf": 0.03, "Dy": 0.02, "Nb": 0.61}, "threshold_shift_V": -0.032, "largest_force_left_eV_per_angstrom": 0.078, "dopants": {"Dy": {"effective_coordination_number": 5.53, "oxygen_bond_angstrom": 2.26, "share_of_its_oxygens_on_Si": 0.29, "share_of_its_oxygens_on_Hf": 0.61}, "Nb": {"effective_coordination_number": 4.58, "oxygen_bond_angstrom": 1.902, "share_of_its_oxygens_on_Si": 0.2, "share_of_its_oxygens_on_Hf": 0.5}}, "Si_O_Si_bridges": 44, "oxygens_on_one_Si": 8, "O_O_bonds": 0}, "structure_from_the_learned_potentials": {"cell_angstrom": [10.5, 10.5, 29.0], "elements": "Si O O O O O O Si O Si O O Si O Si Si O O O O O O O Si O Si Si Si O Si O O Si O Si O O O Si Si O O O O O O Si Si O O O O O O Si Si O O O O O Si Si O O O O Si O Si O Si Hf O O Hf O O Hf Hf Hf O O Hf O O Hf O O O O O O Hf Hf O O Hf O O O O O O O O Hf O O Hf O O Hf Hf O O Hf O O O O O O Hf O Hf O O O Hf O O O Hf Hf Hf Hf O O O O O Hf Hf Dy O O O O O O Nb O O Dy O Dy Nb Dy O O Dy O O Dy O", "tags": "1110101010101110100110010101011000111110100101100001110011010011010000012111122211122211212122121112111211122212212212112221211112122121212122221111111111111111111111", "positions_angstrom": [[9.336, 5.844, 11.864], [3.604, 8.701, 9.832], [0.194, 6.172, 12.686], [4.388, 4.452, 5.923], [1.928, 9.774, 11.706], [7.135, 4.186, 5.856], [1.541, 1.858, 12.31], [8.097, 5.47, 6.232], [3.83, 2.64, 11.262], [2.338, 1.19, 5.667], [6.074, 1.494, 9.655], [5.652, 2.505, 7.3], [4.948, 7.892, 9.408], [4.762, 6.404, 10.016], [8.295, 3.566, 13.467], [0.326, 8.301, 8.292], [7.429, 9.772, 12.03], [5.387, 7.601, 7.901], [7.51, 8.94, 6.834], [4.838, 0.253, 11.436], [9.282, 2.571, 14.31], [2.685, 3.723, 7.635], [7.8, 0.941, 7.425], [0.997, 0.237, 12.674], [9.202, 10.196, 5.279], [4.57, 1.456, 10.335], [0.176, 9.542, 5.61], [1.76, 5.933, 12.387], [9.549, 5.746, 5.531], [2.154, 2.912, 11.238], [8.238, 6.999, 12.283], [5.148, 8.707, 5.639], [6.307, 1.23, 8.072], [0.181, 9.492, 7.224], [2.247, 8.561, 10.704], [7.263, 6.393, 9.729], [9.283, 7.868, 8.79], [2.235, 7.108, 11.391], [8.73, 6.356, 9.063], [5.132, 10.328, 5.895], [7.172, 2.456, 13.034], [1.743, 5.409, 5.695], [5.978, 4.854, 8.137], [2.01, 4.433, 11.754], [0.517, 6.892, 7.502], [3.529, 1.485, 9.103], [5.994, 5.362, 9.686], [0.481, 6.482, 5.928], [0.49, 7.967, 5.142], [2.345, 2.781, 5.21], [3.814, 0.568, 5.35], [6.081, 8.92, 9.962], [1.144, 8.697, 9.551], [9.824, 2.343, 18.26], [2.765, 4.144, 6.065], [6.256, 7.944, 6.57], [9.679, 5.808, 10.276], [6.005, 4.288, 10.849], [8.501, 5.274, 7.807], [6.313, 0.259, 15.299], [6.557, 0.323, 5.232], [7.849, 10.387, 6.163], [5.908, 9.525, 11.436], [7.648, 8.689, 14.345], [1.267, 0.123, 5.038], [1.47, 2.735, 9.75], [5.297, 0.058, 7.521], [2.272, 2.344, 8.381], [1.971, 1.234, 7.251], [5.749, 4.013, 6.746], [7.004, 6.656, 5.952], [7.361, 8.228, 12.858], [10.034, 2.214, 23.527], [1.99, 0.471, 20.31], [4.644, 9.359, 17.961], [8.564, 4.015, 18.863], [9.626, 8.918, 18.629], [3.636, 3.963, 23.954], [2.193, 7.462, 22.432], [4.784, 5.711, 23.52], [0.842, 5.603, 19.821], [7.156, 9.353, 18.119], [7.251, 7.506, 20.167], [10.032, 5.713, 23.536], [6.034, 5.712, 21.935], [6.076, 0.461, 23.901], [8.534, 0.44, 18.556], [1.947, 9.421, 18.234], [8.884, 7.465, 23.962], [4.705, 7.379, 19.712], [8.887, 0.47, 23.962], [9.622, 6.038, 18.838], [8.885, 3.962, 23.957], [4.782, 9.209, 23.526], [0.726, 9.365, 19.818], [0.783, 9.207, 21.95], [4.667, 0.473, 19.956], [5.202, 1.742, 15.873], [10.051, 3.934, 20.17], [0.827, 3.965, 23.9], [4.375, 2.384, 14.164], [4.746, 4.02, 19.757], [9.975, 0.536, 19.964], [3.311, 9.21, 22.138], [1.637, 7.504, 20.233], [6.379, 3.25, 16.127], [6.783, 5.142, 16.155], [8.563, 2.215, 22.138], [0.827, 0.464, 23.9], [7.449, 7.464, 22.428], [3.008, 4.139, 15.844], [3.635, 7.462, 23.952], [10.034, 9.213, 23.537], [5.797, 5.686, 19.864], [8.562, 9.216, 22.151], [3.308, 5.712, 22.137], [3.292, 0.509, 18.327], [0.79, 2.212, 21.944], [7.197, 3.976, 20.385], [7.212, 0.351, 20.243], [0.782, 5.716, 21.948], [3.314, 2.211, 22.143], [6.076, 3.968, 23.9], [5.835, 2.207, 19.773], [3.636, 0.46, 23.956], [5.798, 9.267, 19.722], [7.66, 4.773, 14.303], [4.76, 2.068, 17.988], [2.609, 5.986, 13.751], [7.45, 0.465, 22.434], [5.312, 5.463, 14.465], [8.561, 5.715, 22.147], [6.075, 7.458, 23.896], [8.252, 7.443, 18.365], [7.447, 3.965, 22.428], [0.734, 2.229, 19.84], [4.782, 2.212, 23.533], [3.807, 7.606, 15.95], [6.036, 2.218, 21.95], [8.742, 4.245, 16.77], [0.826, 7.464, 23.91], [6.036, 9.208, 21.943], [2.198, 3.961, 22.428], [2.199, 0.461, 22.429], [5.439, 3.772, 12.841], [5.716, 8.23, 12.483], [1.472, 0.128, 14.185], [2.028, 3.951, 20.28], [2.051, 2.122, 18.348], [8.897, 0.764, 16.415], [3.396, 0.84, 16.281], [3.723, 5.792, 15.334], [0.788, 2.787, 16.06], [9.922, 0.142, 12.548], [3.282, 3.929, 18.075], [4.821, 5.525, 17.12], [8.242, 0.446, 13.903], [9.557, 2.567, 16.279], [3.177, 7.611, 18.118], [2.021, 5.732, 18.206], [7.12, 5.472, 18.358], [5.965, 8.786, 16.095], [7.378, 7.164, 16.561], [7.41, 2.218, 18.533], [2.295, 1.972, 14.759], [8.976, 4.298, 12.197]]}, "structure_after_r2SCAN": {"cell_angstrom": [10.5, 10.5, 29.0], "elements": "Si O O O O O O Si O Si O O Si O Si Si O O O O O O O Si O Si Si Si O Si O O Si O Si O O O Si Si O O O O O O Si Si O O O O O O Si Si O O O O O Si Si O O O O Si O Si O Si Hf O O Hf O O Hf Hf Hf O O Hf O O Hf O O O O O O Hf Hf O O Hf O O O O O O O O Hf O O Hf O O Hf Hf O O Hf O O O O O O Hf O Hf O O O Hf O O O Hf Hf Hf Hf O O O O O Hf Hf Dy O O O O O O Nb O O Dy O Dy Nb Dy O O Dy O O Dy O", "tags": "1110101010101110100110010101011000111110100101100001110011010011010000012111122211122211212122121112111211122212212212112221211112122121212122221111111111111111111111", "positions_angstrom": [[9.514, 5.914, 11.803], [3.643, 8.733, 9.741], [0.356, 6.238, 12.652], [4.388, 4.452, 5.923], [2.046, 9.937, 11.531], [7.135, 4.186, 5.856], [1.655, 1.965, 12.341], [8.097, 5.47, 6.232], [3.913, 2.668, 11.253], [2.338, 1.19, 5.667], [6.102, 1.504, 9.65], [5.652, 2.505, 7.3], [4.992, 7.908, 9.409], [4.826, 6.427, 10.038], [8.534, 3.607, 13.383], [0.326, 8.301, 8.292], [7.575, 9.842, 11.954], [5.387, 7.601, 7.901], [7.51, 8.94, 6.834], [4.914, 0.255, 11.429], [9.527, 2.652, 14.244], [2.685, 3.723, 7.635], [7.8, 0.941, 7.425], [1.206, 0.311, 12.642], [9.202, 10.196, 5.279], [4.599, 1.464, 10.334], [0.176, 9.542, 5.61], [1.936, 6.003, 12.409], [9.549, 5.746, 5.531], [2.258, 2.99, 11.233], [8.414, 7.07, 12.22], [5.148, 8.707, 5.639], [6.307, 1.23, 8.072], [0.181, 9.492, 7.224], [2.327, 8.619, 10.665], [7.321, 6.38, 9.74], [9.266, 7.9, 8.754], [2.421, 7.243, 11.494], [8.769, 6.373, 9.042], [5.132, 10.328, 5.895], [7.414, 2.488, 12.973], [1.743, 5.409, 5.695], [5.978, 4.854, 8.137], [2.16, 4.532, 11.702], [0.517, 6.892, 7.502], [3.548, 1.49, 9.103], [6.039, 5.37, 9.682], [0.481, 6.482, 5.928], [0.49, 7.967, 5.142], [2.345, 2.781, 5.21], [3.814, 0.568, 5.35], [6.137, 8.93, 9.946], [1.154, 8.589, 9.574], [10.237, 2.463, 18.156], [2.765, 4.144, 6.065], [6.256, 7.944, 6.57], [9.805, 5.878, 10.207], [6.081, 4.282, 10.829], [8.501, 5.274, 7.807], [6.654, 0.358, 15.355], [6.557, 0.323, 5.232], [7.849, 10.387, 6.163], [6.031, 9.566, 11.413], [7.865, 8.781, 14.27], [1.267, 0.123, 5.038], [1.52, 2.766, 9.771], [5.297, 0.058, 7.521], [2.272, 2.344, 8.381], [1.971, 1.234, 7.251], [5.749, 4.013, 6.746], [7.004, 6.656, 5.952], [7.549, 8.31, 12.792], [10.483, 2.296, 23.449], [2.414, 0.55, 20.226], [5.032, 9.433, 17.942], [8.981, 4.112, 18.768], [10.026, 8.983, 18.574], [4.085, 4.045, 23.876], [2.643, 7.544, 22.354], [5.234, 5.793, 23.442], [1.244, 5.687, 19.737], [7.552, 9.417, 18.04], [7.692, 7.574, 20.091], [10.481, 5.795, 23.458], [6.483, 5.794, 21.857], [6.525, 0.543, 23.824], [8.939, 0.505, 18.456], [2.347, 9.486, 18.174], [9.334, 7.547, 23.885], [5.133, 7.458, 19.681], [9.337, 0.552, 23.884], [10.026, 6.103, 18.735], [9.334, 4.044, 23.88], [5.232, 9.291, 23.448], [1.132, 9.439, 19.738], [1.233, 9.289, 21.873], [5.099, 0.546, 19.935], [5.516, 1.832, 15.858], [10.466, 4.02, 20.093], [1.276, 4.047, 23.822], [4.691, 2.387, 14.113], [5.188, 4.091, 19.718], [10.401, 0.63, 19.846], [3.761, 9.292, 22.06], [2.062, 7.577, 20.147], [6.649, 3.374, 16.116], [7.081, 5.251, 16.099], [9.012, 2.297, 22.06], [1.277, 0.546, 23.822], [7.898, 7.546, 22.351], [3.478, 4.145, 15.843], [4.085, 7.544, 23.875], [10.484, 9.295, 23.46], [6.223, 5.766, 19.804], [9.011, 9.298, 22.073], [3.757, 5.794, 22.059], [3.683, 0.574, 18.325], [1.24, 2.294, 21.867], [7.648, 4.066, 20.303], [7.652, 0.426, 20.166], [1.231, 5.798, 21.871], [3.764, 2.293, 22.066], [6.526, 4.05, 23.823], [6.267, 2.279, 19.711], [4.086, 0.542, 23.879], [6.222, 9.342, 19.672], [7.84, 4.801, 14.194], [5.138, 2.126, 17.966], [2.774, 5.98, 13.789], [7.899, 0.547, 22.356], [5.553, 5.594, 14.421], [9.01, 5.797, 22.07], [6.525, 7.54, 23.818], [8.65, 7.516, 18.265], [7.896, 4.047, 22.351], [1.137, 2.319, 19.754], [5.232, 2.294, 23.455], [4.145, 7.691, 15.913], [6.486, 2.3, 21.872], [9.065, 4.326, 16.649], [1.275, 7.546, 23.832], [6.486, 9.29, 21.866], [2.647, 4.043, 22.35], [2.648, 0.543, 22.352], [5.699, 3.85, 12.874], [5.899, 8.276, 12.472], [1.833, 0.104, 14.085], [2.454, 4.047, 20.188], [2.44, 2.201, 18.264], [9.275, 0.845, 16.34], [3.748, 0.876, 16.26], [3.983, 5.873, 15.318], [1.13, 2.937, 15.89], [10.132, 0.178, 12.61], [3.692, 4.007, 18.074], [5.164, 5.672, 17.118], [8.441, 0.528, 13.875], [9.916, 2.662, 16.191], [3.587, 7.669, 18.092], [2.395, 5.801, 18.108], [7.515, 5.56, 18.275], [6.286, 8.857, 16.061], [7.743, 7.253, 16.478], [7.818, 2.29, 18.449], [2.635, 1.933, 14.726], [9.174, 4.355, 12.107]]}, "notes_on_the_results": {"known_limit": "Where our DFT code holds a lanthanide's 4f shell in the core, it uses pslibrary's PAW files with an added f projector. That projector was set by agreement with VASP, so a repeat in VASP isn't wholly independent. "}, "run_times": ["melt and quench of 2 cells with the learned potential PET-MAD, 64 runs (166 atoms): 2,020 to 5,031 s each on 4 vCPUs (AMD EPYC, Intel Xeon).", "r²SCAN relaxation in our DFT code, 128 runs (166 atoms): 117 to 952 s each on 16 vCPUs (AMD EPYC, Intel Xeon).", "HSE06 single point in our DFT code, 4 runs (166 atoms): 514 to 1,185 s each on 16 vCPUs (AMD EPYC, Intel Xeon)."]}